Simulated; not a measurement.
{"material": "NiSi₂ on GaN(0001)", "family": "contacts to nitride semiconductors", "design": {"semiconductor": "GaN", "face": "(0001)", "contact": "NiSi2"}, "name": "NiSi₂ on GaN(0001)", "semiconductor": "GaN", "semiconductor_face": "(0001)", "contact": "NiSi2", "contact_structure": "fluorite type", "contact_space_group": "Fm-3m", "spin": "none, so any magnetic order is left out", "terminating_element": null, "segregated_element": null, "method": "Periodic cells of alternating semiconductor and contact, each with two interfaces and its own orientation of the contact, which takes the strain. The learned potential PET-MAD chose each cell's endings and arrangement. Our DFT code then relaxed all but the semiconductor's middle in r²SCAN (PAW, 480 eV). A barrier joins r²SCAN's Fermi level to the bulk's HSE06 band edges through the electrostatic potential in that middle, with spin–orbit coupling in the valence edge. It is the named face's, and the interface energy is the mean of that face's and the opposite one's. The interface energy is against the bulk semiconductor and the strained contact, whose strain energy is the learned potential's, at the chemical potentials given, which are in the middle of any range that is left free, and against the pure element for any added atoms. That with no reservoir has each cell at the potentials that favour it least, of those that the two crystals allow. A relaxation has settled once its forces are under 0.12 eV/Å and the next step promises under 0.03 eV, or once they are under 0.35 eV/Å and two steps have gained under 0.03 eV.", "check_against_measurements": {"summary": "This method failed its comparison with measurements on such contacts. Against published electron barriers of 13 contacts on GaN and AlN, it was 1.16 eV off (root mean square), though studies of n-type and p-type layers differ by more than that among themselves. Within one study, the difference between two contacts was 1.00 eV off, which is worse than the 0.42 eV of predicting none. AlGaN₂, BN, most compounds and interface energies are unchecked. That comparison came before the search was made to favour stoichiometric faces, and a rerun of most of its cases was still worse than predicting none. The calculated gaps of GaN and AlN are 3.15 and 5.61 eV, against a measured 3.43 (Liu et al., MRS Proceedings) and 6.02 (Physical Review B 82, 075208, 2010). So these values are this method's, and aren't known to be a real contact's.", "properties": {}}, "notes": ["on this polar face the barrier is rough, as the potential's slope in the semiconductor's middle is followed in a straight line to the face", "every interface is clean and at 0 K; the search lets the outer 3 to 4 Å of each crystal mix, which for a reactive metal can take up most or all of the contact, as that may be only 11 Å thick", "the search is short and can miss the lowest arrangement, and the barriers have no image lowering or band bending", "the k-mesh is shifted to leave out the zone's centre, so states at a band's very edge aren't sampled; a negative barrier means that the Fermi level lies in the band, and its size is rough", "VASP supplied the band edges' small steps from the k-mesh to the true extrema, and the spin–orbit shift", "in choosing the cells, any more or less N than a stoichiometric face has was priced at whichever end of the semiconductor's range of chemical potentials favours it least", "the search could add or remove outer atoms, so the element that meets the contact needn't be the one that usually ends this face"], "caution": "Some of these results are doubtful; see the notes after them.", "electron_barrier_eV": 0.41, "hole_barrier_eV": 2.74, "hse06_band_gap_eV": 3.15, "interface_energy_J_per_m2": 1.45, "interface_energy_with_no_reservoir_J_per_m2": 1.58, "values_are": "means over the cells", "cells_without_a_result": 0, "barrier_standard_error_eV": 0.71, "barrier_standard_error_is": "from these cells' scatter", "chemical_potentials_against_the_elements_eV": {"Ga": -0.65, "N": -0.65, "Ni": -0.53, "Si": -0.26}, "cells": [{"contact_face": "(100)", "contact_strains_percent": [2.5, -1.3], "area_angstrom2": 44.0, "formula": "Ga45N45Ni16Si29", "electron_barrier_eV": 1.12, "hole_barrier_eV": 2.03, "interface_energy_J_per_m2": 1.38, "rough_electron_barrier_at_the_opposite_face_eV": -0.44, "k_mesh": [6, 4, 1], "largest_force_eV_per_angstrom": 0.118, "relaxation_settled": true, "thickest_mixed_layer_angstrom": 0.0, "contact_atoms": 45, "contact_atoms_over_3.6_angstrom_from_the_semiconductors": 27, "structure_from_the_learned_potential": {"lattice_angstrom": [[0.0, 5.523, 0.0], [-7.971, -2.761, 0.0], [2.545, -1.117, 36.804]], "species": ["Si", "Si", "Si", "Si", "Si", "Si", "Ni", "Ni", "Ni", "Ni", "Si", "Si", "Si", "Si", "Si", "N", "N", "N", "N", "N", "Ga", "Ga", "Ga", "Ga", "Ga", "N", "N", "N", "N", "N", "Ga", "Ga", "Ga", "Ga", "Ga", "N", "N", "N", "N", "N", "Ga", "Ga", "Ga", "Ga", "Ga", "N", "N", "N", "N", "N", "Ga", "Ga", "Ga", "Ga", "Ga", "N", "N", "N", "N", "N", "Ga", "Ga", "Ga", "Ga", "Ga", "N", "N", "N", "N", "N", "Ga", "Ga", "Ga", "Ga", "Ga", "N", "N", "N", "N", "N", "Ga", "Ga", "Ga", "Ga", "Ga", "N", "N", "N", "N", "N", "Ga", "Ga", "Ga", "Ga", "Ga", "N", "N", "N", "N", "N", "Ga", "Ga", "Ga", "Ga", "Ga", "Ni", "Ni", "Ni", "Si", "Si", "Si", "Si", "Si", "Si", "Ni", "Ni", "Ni", "Si", "Si", "Si", "Si", "Si", "Si", "Ni", "Ni", "Ni", "Si", "Si", "Si", "Si", "Si", "Si", "Ni", "Ni", "Ni"], "cartesian_positions_angstrom": [[-6.566, 0.066, -15.227], [-3.731, 0.011, -15.221], [-3.808, 2.684, -15.21], [-1.177, -0.006, -15.141], [-1.21, 2.771, -15.146], [-6.524, 2.662, -15.12], [-5.224, -1.341, -13.958], [-5.065, 1.234, -13.852], [-7.84, -1.366, -13.815], [-2.522, 4.152, -13.715], [-6.698, 0.231, -12.554], [-0.138, 5.076, -12.523], [-3.155, 0.442, -12.488], [-1.635, 2.416, -12.483], [-4.246, 2.8, -12.477], [-6.402, 0.006, -10.776], [-0.031, 5.469, -10.754], [-4.699, 2.802, -10.732], [-3.221, 0.057, -10.718], [-1.558, 2.713, -10.691], [-6.348, 1.852, -10.089], [-4.799, -0.881, -10.078], [-1.628, 4.574, -10.051], [-7.95, -0.962, -10.044], [-3.16, 1.852, -9.946], [-6.365, 1.848, -8.156], [-4.785, -0.912, -8.143], [-1.603, 4.596, -8.126], [-7.959, -0.93, -8.123], [-3.184, 1.845, -8.054], [-7.967, 2.754, -7.459], [-6.37, 0.008, -7.458], [-4.791, 2.777, -7.443], [-3.193, -0.009, -7.434], [-1.576, 2.762, -7.431], [-6.375, 0.004, -5.528], [-3.188, -0.004, -5.511], [-4.786, 2.765, -5.518], [0.002, -0.003, -5.528], [-1.587, 2.762, -5.51], [0.006, 1.839, -4.856], [-4.784, -0.918, -4.852], [-6.377, 1.841, -4.855], [-1.59, 4.604, -4.852], [-3.188, 1.843, -4.857], [0.0, 1.841, -2.917], [-4.783, -0.92, -2.917], [-6.377, 1.841, -2.917], [-1.594, 4.602, -2.917], [-3.188, 1.841, -2.917], [-6.377, 0.0, -2.277], [-3.188, 0.0, -2.277], [-4.783, 2.761, -2.277], [0.0, 0.0, -2.277], [-1.594, 2.761, -2.277], [-6.377, 0.0, -0.32], [-3.188, 0.0, -0.32], [-4.783, 2.761, -0.32], [0.0, 0.0, -0.32], [-1.594, 2.761, -0.32], [0.0, 1.841, 0.32], [-4.783, -0.92, 0.32], [-6.377, 1.841, 0.32], [-1.594, 4.602, 0.32], [-3.188, 1.841, 0.32], [0.0, 1.841, 2.277], [-4.783, -0.92, 2.277], [-6.377, 1.841, 2.277], [-1.594, 4.602, 2.277], [-3.188, 1.841, 2.277], [-6.377, 0.0, 2.917], [-3.188, 0.0, 2.917], [-4.783, 2.761, 2.917], [0.0, 0.0, 2.917], [-1.594, 2.761, 2.917], [-6.372, -0.003, 4.884], [-3.191, 0.002, 4.882], [-4.784, 2.763, 4.882], [-0.002, -0.002, 4.875], [-1.601, 2.758, 4.883], [-0.001, 1.839, 5.49], [-4.776, -0.923, 5.506], [-6.378, 1.843, 5.491], [-1.596, 4.604, 5.492], [-3.196, 1.839, 5.505], [-0.003, 1.842, 7.454], [-6.379, 1.846, 7.46], [-1.595, 4.608, 7.462], [-3.21, 1.833, 7.491], [-4.765, -0.926, 7.493], [-3.168, -0.004, 8.104], [-4.805, 2.757, 8.099], [-6.376, 0.005, 8.051], [-1.602, 2.766, 8.051], [-7.972, -2.758, 8.072], [-1.621, 2.748, 9.997], [-6.367, -0.012, 9.998], [-7.974, 2.759, 10.028], [-4.829, 2.73, 10.148], [-3.154, -0.029, 10.156], [-0.012, 1.811, 10.654], [-4.801, -0.886, 10.667], [-3.184, 1.875, 10.679], [-1.478, 4.512, 10.763], [-6.496, 1.755, 10.766], [-5.172, 3.024, 12.38], [-2.758, 0.262, 12.387], [-7.946, 0.342, 12.611], [-1.322, 1.608, 13.531], [-6.59, -1.142, 13.54], [-1.368, 4.485, 13.588], [-6.55, 1.716, 13.592], [-3.945, 1.654, 13.638], [-3.971, -1.123, 13.64], [-7.939, -2.483, 14.977], [-2.615, 3.016, 15.005], [-5.28, 0.259, 15.011], [-6.614, -1.113, 16.277], [-3.946, -1.116, 16.288], [-3.942, 1.638, 16.295], [-1.291, 1.641, 16.28], [-1.293, 4.411, 16.279], [-6.612, 1.65, 16.277], [-7.946, 0.269, 17.625], [-5.267, 3.029, 17.617], [-2.622, 0.258, 17.649], [-6.602, 1.65, 18.924], [-3.953, 1.649, 18.968], [-3.953, -1.124, 18.97], [-1.288, 4.396, 18.961], [-1.289, 1.643, 18.951], [-6.603, -1.108, 18.922], [-7.888, -2.489, 20.221], [-5.324, 0.281, 20.248], [-2.617, 3.006, 20.292]]}, "structure_relaxed_in_r2scan": {"lattice_angstrom": [[0.0, 5.523, 0.0], [-7.971, -2.761, 0.0], [2.517, -1.086, 36.83]], "species": ["Si", "Si", "Si", "Si", "Si", "Si", "Ni", "Ni", "Ni", "Ni", "Si", "Si", "Si", "Si", "Si", "N", "N", "N", "N", "N", "Ga", "Ga", "Ga", "Ga", "Ga", "N", "N", "N", "N", "N", "Ga", "Ga", "Ga", "Ga", "Ga", "N", "N", "N", "N", "N", "Ga", "Ga", "Ga", "Ga", "Ga", "N", "N", "N", "N", "N", "Ga", "Ga", "Ga", "Ga", "Ga", "N", "N", "N", "N", "N", "Ga", "Ga", "Ga", "Ga", "Ga", "N", "N", "N", "N", "N", "Ga", "Ga", "Ga", "Ga", "Ga", "N", "N", "N", "N", "N", "Ga", "Ga", "Ga", "Ga", "Ga", "N", "N", "N", "N", "N", "Ga", "Ga", "Ga", "Ga", "Ga", "N", "N", "N", "N", "N", "Ga", "Ga", "Ga", "Ga", "Ga", "Ni", "Ni", "Ni", "Si", "Si", "Si", "Si", "Si", "Si", "Ni", "Ni", "Ni", "Si", "Si", "Si", "Si", "Si", "Si", "Ni", "Ni", "Ni", "Si", "Si", "Si", "Si", "Si", "Si", "Ni", "Ni", "Ni"], "cartesian_positions_angstrom": [[-6.554, 0.065, -15.186], [-3.697, 0.023, -15.198], [-3.764, 2.708, -15.186], [-1.166, 0.034, -15.153], [-1.204, 2.789, -15.135], [-6.511, 2.695, -15.091], [-5.173, -1.349, -13.92], [-5.033, 1.233, -13.819], [-7.881, -1.326, -13.782], [-2.425, 4.204, -13.667], [-6.688, 0.249, -12.569], [-0.213, 5.056, -12.565], [-3.18, 0.485, -12.501], [-1.649, 2.433, -12.478], [-4.21, 2.788, -12.448], [-6.405, 0.011, -10.747], [-0.042, 5.466, -10.743], [-4.714, 2.797, -10.684], [-3.233, 0.062, -10.697], [-1.569, 2.715, -10.649], [-6.365, 1.854, -10.101], [-4.808, -0.879, -10.09], [-1.639, 4.578, -10.07], [-7.954, -0.968, -10.072], [-3.168, 1.851, -9.939], [-6.374, 1.848, -8.137], [-4.79, -0.91, -8.124], [-1.61, 4.599, -8.114], [-7.962, -0.931, -8.115], [-3.187, 1.844, -8.03], [-7.974, 2.755, -7.472], [-6.377, 0.007, -7.471], [-4.798, 2.777, -7.454], [-3.198, -0.012, -7.441], [-1.576, 2.762, -7.446], [-6.377, 0.004, -5.519], [-3.19, -0.004, -5.5], [-4.789, 2.766, -5.508], [-0.001, -0.002, -5.52], [-1.588, 2.762, -5.504], [0.004, 1.839, -4.866], [-4.787, -0.918, -4.86], [-6.38, 1.841, -4.864], [-1.592, 4.602, -4.861], [-3.19, 1.843, -4.867], [0.0, 1.841, -2.917], [-4.783, -0.92, -2.917], [-6.377, 1.841, -2.917], [-1.594, 4.602, -2.917], [-3.188, 1.841, -2.917], [-6.377, 0.0, -2.277], [-3.188, 0.0, -2.277], [-4.783, 2.761, -2.277], [0.0, 0.0, -2.277], [-1.594, 2.761, -2.277], [-6.377, 0.0, -0.32], [-3.188, 0.0, -0.32], [-4.783, 2.761, -0.32], [0.0, 0.0, -0.32], [-1.594, 2.761, -0.32], [0.0, 1.841, 0.32], [-4.783, -0.92, 0.32], [-6.377, 1.841, 0.32], [-1.594, 4.602, 0.32], [-3.188, 1.841, 0.32], [0.0, 1.841, 2.277], [-4.783, -0.92, 2.277], [-6.377, 1.841, 2.277], [-1.594, 4.602, 2.277], [-3.188, 1.841, 2.277], [-6.377, 0.0, 2.917], [-3.188, 0.0, 2.917], [-4.783, 2.761, 2.917], [0.0, 0.0, 2.917], [-1.594, 2.761, 2.917], [-6.375, -0.009, 4.861], [-3.188, -0.008, 4.859], [-4.783, 2.753, 4.859], [0.0, -0.006, 4.857], [-1.595, 2.752, 4.861], [0.0, 1.832, 5.512], [-4.78, -0.931, 5.512], [-6.378, 1.833, 5.506], [-1.593, 4.594, 5.507], [-3.191, 1.83, 5.511], [-0.0, 1.827, 7.455], [-6.381, 1.826, 7.444], [-1.589, 4.588, 7.446], [-3.196, 1.819, 7.454], [-4.774, -0.942, 7.456], [-3.176, -0.023, 8.105], [-4.794, 2.737, 8.103], [-6.369, -0.013, 8.095], [-1.603, 2.748, 8.095], [-7.97, -2.778, 8.105], [-1.621, 2.724, 10.03], [-6.352, -0.038, 10.03], [-7.968, 2.726, 10.046], [-4.798, 2.696, 10.055], [-3.172, -0.062, 10.059], [-0.004, 1.785, 10.704], [-4.772, -0.952, 10.731], [-3.2, 1.811, 10.738], [-1.54, 4.529, 10.778], [-6.425, 1.769, 10.783], [-5.236, 3.073, 12.568], [-2.677, 0.307, 12.57], [-7.934, 0.363, 12.625], [-1.299, 1.69, 13.659], [-6.603, -1.07, 13.667], [-1.328, 4.478, 13.691], [-6.58, 1.721, 13.694], [-3.942, 1.689, 13.717], [-3.968, -1.077, 13.723], [-7.942, -2.436, 15.048], [-2.618, 3.06, 15.077], [-5.285, 0.306, 15.082], [-6.613, -1.073, 16.356], [-3.947, -1.076, 16.357], [-3.944, 1.678, 16.374], [-1.293, 1.685, 16.359], [-1.296, 4.456, 16.355], [-6.614, 1.699, 16.349], [-7.94, 0.316, 17.683], [-5.263, 3.068, 17.679], [-2.63, 0.293, 17.709], [-6.607, 1.7, 18.978], [-3.956, 1.693, 19.033], [-3.966, -1.075, 19.033], [-1.292, 4.438, 19.012], [-1.3, 1.698, 19.002], [-6.598, -1.058, 18.97], [-7.901, -2.435, 20.246], [-5.332, 0.336, 20.317], [-2.623, 3.062, 20.344]]}}, {"contact_face": "(111)", "contact_strains_percent": [-3.3, -3.3], "area_angstrom2": 35.2, "formula": "Ga36N36Ni13Si24", "electron_barrier_eV": -0.3, "hole_barrier_eV": 3.46, "interface_energy_J_per_m2": 1.53, "rough_electron_barrier_at_the_opposite_face_eV": 0.86, "k_mesh": [6, 6, 1], "largest_force_eV_per_angstrom": 0.061, "relaxation_settled": true, "thickest_mixed_layer_angstrom": 0.0, "contact_atoms": 37, "contact_atoms_over_3.6_angstrom_from_the_semiconductors": 24, "structure_from_the_learned_potential": {"lattice_angstrom": [[6.377, 0.0, 0.0], [-3.188, 5.523, 0.0], [1.593, 0.92, 36.938]], "species": ["Si", "Si", "Si", "Si", "Si", "Si", "Ni", "Ni", "Ni", "Si", "Si", "Si", "Ni", "N", "N", "N", "N", "Ga", "Ga", "Ga", "Ga", "N", "N", "N", "N", "Ga", "Ga", "Ga", "Ga", "N", "N", "N", "N", "Ga", "Ga", "Ga", "Ga", "N", "N", "N", "N", "Ga", "Ga", "Ga", "Ga", "N", "N", "N", "N", "Ga", "Ga", "Ga", "Ga", "N", "N", "N", "N", "Ga", "Ga", "Ga", "Ga", "N", "N", "N", "N", "Ga", "Ga", "Ga", "Ga", "Ga", "N", "N", "N", "N", "Ga", "Ga", "Ga", "N", "N", "N", "Ga", "Ga", "Ga", "Ga", "N", "Si", "Si", "Si", "Ni", "Ni", "Ni", "Si", "Si", "Si", "Si", "Si", "Si", "Ni", "Ni", "Ni", "Si", "Si", "Si", "Si", "Si", "Si", "Ni", "Ni", "Ni"], "cartesian_positions_angstrom": [[1.073, 3.677, -15.924], [-2.131, 5.527, -15.924], [4.259, 1.853, -15.924], [3.194, 0.002, -14.625], [0.006, 1.845, -14.355], [3.196, 3.685, -14.329], [1.055, 3.704, -13.657], [1.092, 0.01, -13.658], [4.248, 1.82, -13.658], [-1.148, 3.497, -12.522], [2.015, 2.012, -12.523], [5.526, 0.018, -12.522], [3.193, 0.001, -12.401], [6.19, -0.001, -10.788], [1.696, 2.593, -10.787], [-1.492, 2.929, -10.787], [3.196, 0.0, -10.476], [0.004, 1.84, -10.098], [1.536, 4.483, -10.029], [-1.658, 4.718, -10.029], [3.329, 1.845, -10.028], [0.004, 1.842, -8.152], [1.596, 4.554, -8.095], [-1.632, 4.629, -8.095], [3.235, 1.865, -8.094], [3.192, 0.001, -7.476], [6.348, 0.004, -7.442], [1.611, 2.734, -7.442], [-1.573, 2.789, -7.442], [-0.009, 0.005, -5.509], [4.794, 2.768, -5.509], [0.002, 5.523, -5.526], [1.597, 2.75, -5.508], [1.589, 4.598, -4.864], [3.198, 1.838, -4.864], [-1.593, 4.611, -4.864], [0.002, 1.842, -4.854], [1.594, 4.602, -2.917], [3.188, 1.841, -2.917], [-1.594, 4.602, -2.917], [0.0, 1.841, -2.917], [0.0, 0.0, -2.277], [4.783, 2.761, -2.277], [0.0, 5.522, -2.277], [1.594, 2.761, -2.277], [0.0, 0.0, -0.32], [4.783, 2.761, -0.32], [0.0, 5.522, -0.32], [1.594, 2.761, -0.32], [1.594, 4.602, 0.32], [3.188, 1.841, 0.32], [-1.594, 4.602, 0.32], [0.0, 1.841, 0.32], [1.594, 4.602, 2.277], [3.188, 1.841, 2.277], [-1.594, 4.602, 2.277], [0.0, 1.841, 2.277], [0.0, 0.0, 2.917], [4.783, 2.761, 2.917], [0.0, 5.522, 2.917], [1.594, 2.761, 2.917], [0.005, -0.002, 4.891], [4.779, 2.766, 4.89], [-0.006, 5.516, 4.89], [1.592, 2.76, 4.926], [1.595, 4.626, 5.476], [3.207, 1.826, 5.476], [-1.595, 4.602, 5.528], [-0.024, 1.83, 5.476], [1.591, 2.759, 7.746], [-1.596, 4.601, 7.499], [3.198, 1.822, 7.492], [-0.025, 1.838, 7.495], [1.599, 4.62, 7.492], [0.01, 0.004, 8.145], [-0.004, 5.508, 8.151], [4.766, 2.769, 8.148], [0.019, 0.039, 10.083], [0.021, 5.48, 10.09], [4.724, 2.76, 10.087], [-1.599, 4.601, 10.736], [1.662, 4.743, 10.932], [-0.166, 1.827, 10.924], [3.268, 1.707, 10.943], [1.583, 2.76, 11.123], [4.788, 0.932, 12.948], [1.586, 2.769, 12.983], [-1.596, 4.607, 13.074], [2.673, 0.974, 13.837], [2.605, 4.603, 13.84], [-0.505, 2.733, 13.854], [0.542, 0.901, 14.586], [0.501, 4.615, 14.588], [3.733, 2.792, 14.587], [2.663, 0.936, 16.133], [2.646, 4.608, 16.134], [-0.526, 2.758, 16.14], [0.52, 4.604, 16.969], [0.54, 0.92, 16.968], [3.717, 2.778, 16.969], [4.783, 0.926, 17.763], [1.593, 2.767, 17.796], [-1.595, 4.607, 17.804], [0.527, 4.599, 19.313], [0.544, 0.922, 19.313], [3.719, 2.775, 19.313], [4.784, 0.924, 20.049], [1.596, 2.765, 20.135], [-1.593, 4.606, 20.148]]}, "structure_relaxed_in_r2scan": {"lattice_angstrom": [[6.377, 0.0, 0.0], [-3.188, 5.523, 0.0], [1.554, 0.874, 36.928]], "species": ["Si", "Si", "Si", "Si", "Si", "Si", "Ni", "Ni", "Ni", "Si", "Si", "Si", "Ni", "N", "N", "N", "N", "Ga", "Ga", "Ga", "Ga", "N", "N", "N", "N", "Ga", "Ga", "Ga", "Ga", "N", "N", "N", "N", "Ga", "Ga", "Ga", "Ga", "N", "N", "N", "N", "Ga", "Ga", "Ga", "Ga", "N", "N", "N", "N", "Ga", "Ga", "Ga", "Ga", "N", "N", "N", "N", "Ga", "Ga", "Ga", "Ga", "N", "N", "N", "N", "Ga", "Ga", "Ga", "Ga", "Ga", "N", "N", "N", "N", "Ga", "Ga", "Ga", "N", "N", "N", "Ga", "Ga", "Ga", "Ga", "N", "Si", "Si", "Si", "Ni", "Ni", "Ni", "Si", "Si", "Si", "Si", "Si", "Si", "Ni", "Ni", "Ni", "Si", "Si", "Si", "Si", "Si", "Si", "Ni", "Ni", "Ni"], "cartesian_positions_angstrom": [[1.074, 3.704, -15.91], [-2.11, 5.543, -15.91], [4.259, 1.854, -15.896], [3.198, 0.015, -14.613], [0.004, 1.847, -14.37], [3.192, 3.689, -14.353], [1.047, 3.705, -13.653], [1.091, 0.004, -13.654], [4.244, 1.826, -13.646], [-1.147, 3.504, -12.539], [2.005, 2.01, -12.537], [5.519, 0.014, -12.538], [3.186, -0.002, -12.374], [6.184, -0.006, -10.768], [1.686, 2.592, -10.767], [-1.498, 2.93, -10.773], [3.191, 0.004, -10.424], [-0.003, 1.837, -10.105], [1.525, 4.474, -10.04], [-1.667, 4.725, -10.042], [3.331, 1.848, -10.044], [-0.001, 1.839, -8.134], [1.594, 4.552, -8.075], [-1.636, 4.626, -8.077], [3.232, 1.866, -8.078], [3.189, 0.001, -7.506], [6.344, 0.0, -7.454], [1.609, 2.73, -7.455], [-1.576, 2.789, -7.454], [-0.014, 0.006, -5.498], [4.79, 2.77, -5.497], [-0.003, 5.524, -5.523], [1.593, 2.75, -5.498], [1.583, 4.599, -4.881], [3.194, 1.837, -4.88], [-1.596, 4.613, -4.88], [-0.002, 1.842, -4.867], [1.594, 4.602, -2.917], [3.188, 1.841, -2.917], [-1.594, 4.602, -2.917], [0.0, 1.841, -2.917], [0.0, 0.0, -2.277], [4.783, 2.761, -2.277], [0.0, 5.522, -2.277], [1.594, 2.761, -2.277], [0.0, 0.0, -0.32], [4.783, 2.761, -0.32], [0.0, 5.522, -0.32], [1.594, 2.761, -0.32], [1.594, 4.602, 0.32], [3.188, 1.841, 0.32], [-1.594, 4.602, 0.32], [0.0, 1.841, 0.32], [1.594, 4.602, 2.277], [3.188, 1.841, 2.277], [-1.594, 4.602, 2.277], [0.0, 1.841, 2.277], [0.0, 0.0, 2.917], [4.783, 2.761, 2.917], [0.0, 5.522, 2.917], [1.594, 2.761, 2.917], [0.005, -0.0, 4.872], [4.78, 2.766, 4.873], [-0.001, 5.522, 4.87], [1.593, 2.762, 4.887], [1.596, 4.618, 5.499], [3.199, 1.832, 5.501], [-1.59, 4.605, 5.531], [-0.015, 1.836, 5.5], [1.595, 2.759, 7.901], [-1.58, 4.606, 7.47], [3.199, 1.827, 7.474], [-0.015, 1.836, 7.471], [1.604, 4.614, 7.47], [0.019, -0.005, 8.153], [0.009, 5.512, 8.177], [4.775, 2.775, 8.158], [0.034, 0.02, 10.053], [0.041, 5.495, 10.09], [4.741, 2.777, 10.06], [-1.579, 4.608, 10.755], [1.682, 4.762, 10.994], [-0.178, 1.8, 10.94], [3.306, 1.718, 10.998], [1.581, 2.757, 11.179], [4.818, 0.994, 12.93], [1.572, 2.781, 13.041], [-1.591, 4.621, 13.101], [2.696, 0.988, 13.835], [2.61, 4.646, 13.82], [-0.515, 2.779, 13.92], [0.556, 0.934, 14.576], [0.519, 4.644, 14.596], [3.719, 2.825, 14.588], [2.666, 0.92, 16.115], [2.616, 4.613, 16.111], [-0.554, 2.738, 16.158], [0.502, 4.586, 16.976], [0.548, 0.899, 16.956], [3.681, 2.784, 16.965], [4.769, 0.921, 17.741], [1.571, 2.756, 17.813], [-1.608, 4.591, 17.822], [0.5, 4.572, 19.293], [0.522, 0.89, 19.285], [3.683, 2.751, 19.291], [4.762, 0.904, 20.019], [1.561, 2.736, 20.14], [-1.617, 4.575, 20.151]]}}], "notes_on_the_results": {"notes": ["at electron barriers under 0.29 eV the Fermi level is inside r²SCAN's own conduction band, whose electrons may hold the barrier up", "the search could add or remove atoms at the chemical potentials given, as if from a reservoir, and the interface energy includes what that gained; had the two crystals been their only source, with pure elements left over, the same cells would give 1.58 J/m², or less if those elements reacted in turn"]}, "run_times": ["structure search with the learned potential PET-MAD, 2 runs (109 to 135 atoms): 452 to 762 s each on 16 vCPUs (AMD EPYC, Intel Xeon).", "r²SCAN relaxation in our DFT code, 2 runs (109 to 135 atoms): 164 to 360 s each on 16 vCPUs (AMD EPYC).", "r²SCAN single point in our DFT code (135 atoms): 2,321 s on 16 vCPUs (Intel Xeon).", "r²SCAN single point in our DFT code (109 atoms): 180 s on 16 vCPUs (AMD EPYC)."]}